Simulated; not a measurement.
{"formula": "InSI", "space_group": "P2_1/c", "property": "Bader charges", "method": {"name": "r²SCAN+rVV10, with Bader's analysis of the density", "program": "our DFT code", "known_error": "In our tests on over 100 crystals, our DFT code's and VASP's mean charges of an element differed by 0.01 e in the median, and by about 0.3 e at most, in perchlorates, where our DFT code's match a calculation with all the electrons."}, "notes": ["A Bader charge is not an oxidation state: in a salt it's usually smaller, and in an alloy it also counts how the atoms share the space.", "Our own script averages the atoms' charges, and gives any maximum of the density on a bond between two like atoms of a non-metal or metalloid to those atoms.", "The values leave out spin–orbit coupling.", "The remaining notes are on the crystal's structure and ground state.", "The gap in r²SCAN+rVV10 is typically 20 to 30% too narrow, by our tests.", "With spin–orbit coupling a gap in r²SCAN+rVV10 is usually too narrow, so it needn't be nearer the real one than the gap without."], "structure": {"cell": {"a": 7.727, "b": 7.28, "c": 7.476, "beta": 114.25}, "sites": [["In", "4e", 0.0756, 0.1686, 0.3688], ["S", "4e", 0.1357, 0.6671, 0.9322], ["I", "4e", 0.3564, 0.1253, 0.146]], "relaxed_in": "r²SCAN+rVV10", "starting_structure": "a calculated one, made by putting other elements into a structure from the Materials Project or the Crystallography Open Database and relaxing it with the learned potential PET-OMat"}, "values": {"mean_charges_e": {"In": 1.31, "S": -0.88, "I": -0.43}, "mean_basin_volumes_Å3": {"In": 18.4, "S": 30.5, "I": 47.0}}, "ground_state": {"method": "r²SCAN+rVV10", "program": "our DFT code", "energy_above_hull_meV_per_atom": 25, "magnetic_order": "none"}, "run_times": {"this_property": ["Our DFT code, r²SCAN+rVV10 single point with Bader charges (12 atoms, 5×5×5 k-mesh): 15 s on 16 vCPUs (AMD EPYC)."]}}